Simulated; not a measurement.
{"material": "I4₁/amd Mo₂N(001) on Pm-3m TmAu(111)", "family": "joints between two conductors", "design": {"substrate": "TmAu", "film": "Mo2N", "fit": 1}, "method": "One abrupt interface between two stoichiometric slabs in vacuum, at 0 K, with the film strained to the substrate. Indices are on the axes of each space group's standard setting. Each crystal was relaxed beforehand in r²SCAN+rVV10 in VASP. The learned potential PET-MAD ranked its faces and endings, and with D3 chose the arrangement, and but for magnetic metals and some other magnets set the film's thinning and inner displacements and each slab's far face, which DFT holds as they are. r²SCAN+rVV10 in our DFT code (PAW, 480 eV, dipole correction) relaxed up to 6 Å on each side of the interface, and the same atoms of each slab alone, for up to three pairs of endings. The values are those of the pair with the highest work of separation less the cost of its two cuts, which is the potential's less what the bare slabs gain in DFT.", "check_against_measurements": {"summary": "The works were compared with published values for 30 pairs. The 6 pairs of solid elements, whose values rest on estimated surface energies, were 0.27 J/m² off (root mean square), but the 24 of a metal on a carbide, nitride or boride, mostly measured as liquid drops and then raised by 28% (the median by which the solid metals' calculated surface energies exceed their liquids' measured surface tensions), were 1.3 J/m² too high on average, and their differences hardly beat predicting none (1.15 against 1.26 J/m²). The work functions of 41 faces, nearly all of elements, were 0.31 eV off, and 0.11 eV too low on average. Works between other compounds, and the distance, are unchecked. About a fifth of the library was added after this comparison: most of its magnets, ordered alloys and semimetals, every crystal of over 24 atoms, and those with Pr, Nd or a noble gas.", "properties": {"work of separation": {"bar": "missed, with an error in a change of 1.18 J/m², against a bar of 0.45 and 1.44 for predicting no change", "least_change_taken_as_resolved": "1.45 J/m²"}, "contact potential": {"bar": "missed, with an error in a change of 0.41 eV, against a bar of 0.30 and 0.82 for predicting no change", "least_change_taken_as_resolved": "0.45 eV"}}}, "known_limit": "Where our DFT code holds a lanthanide's 4f shell in the core, it uses pslibrary's PAW files with an added f projector. That projector was set by agreement with VASP, so a repeat in VASP isn't wholly independent.", "warnings": ["The 4f electrons of Tm are held in the core, as for a trivalent atom, by pslibrary's PAW files with an added f projector that was set by agreement with VASP.", "Nothing tests how far the two crystals would react in time, or whether this interface could be grown. Other faces, endings or oxygen contents can give very different values."], "caution": "Some of these results are doubtful; see the notes after them.", "substrate": {"formula": "TmAu", "space_group": "Pm-3m", "lattice_lengths_A": [3.51, 3.51, 3.51], "face": "(111)", "cells_in_the_ending": 1, "outer_planes_before_relaxing": "Au, Tm at 1.0 Å, Au at 2.0 Å", "on_the_relaxed_bare_face": "each element's outermost atom lies at a depth of 0.0 Å for Au and 0.6 Å for Tm", "bare_work_function_eV": 3.71}, "film": {"formula": "Mo2N", "space_group": "I4_1/amd", "lattice_lengths_A": [4.255, 4.255, 7.913], "face": "(001)", "cells_in_the_ending": 1, "outer_planes_before_relaxing": "Mo₂N, Mo₂N at 2.1 Å", "on_the_relaxed_bare_face": "each element's outermost atom lies at a depth of 0.0 Å for N and 0.3 Å for Mo", "note": "The lattice lengths are the unstrained crystal's, and the bare levels the strained film's.", "bare_work_function_eV": 3.9}, "fit": "6 cells of Mo₂N(001) on 5 of TmAu(111), with [010] along [1-21], in 106.7 Å² and 168 atoms; the film is strained by +1.0% and −2.8% in the plane and +2.3% along its normal", "values": {"work_of_separation_J_per_m2": 2.93, "shortest_distance_across_A": 2.27, "contact_potential_eV": 0.19}, "standard_errors": {}, "definitions": {"work_of_separation_J_per_m2": "The energy to part the interface into two relaxed slabs, with the film still strained.", "shortest_distance_across_A": "The shortest distance between an atom of the substrate and one of the film.", "contact_potential_eV": "The film's work function less the substrate's, on the bare faces that join."}, "search": ["the learned potential PET-MAD, with D3's dispersion, relaxed 32 placings of 2 pairs of endings, and has a work of separation of 2.94 J/m² for this one", "TmAu ends, before relaxing and in one cell of its face, in Au, Tm at 1.0 Å, Au at 2.0 Å", "Mo₂N ends, before relaxing and in one cell of its face, in Mo₂N, Mo₂N at 2.1 Å", "the potential has no spin, and was given Y in place of Tm"], "other_endings": ["in the same DFT with TmAu ending in Tm, Au at 1.0 Å, Tm at 2.0 Å, which ranks 0.19 J/m² behind: contact potential +1.18 eV and work of separation 2.73 J/m², with a bare work function of 2.72 eV for TmAu and N–Tm nearest across (its joined cell's furthest atom, of Tm, moved 1.27 Å; less sure, for a rearranged joined cell and a slab that may have changed form)"], "bonding": "shortest distance across 2.27 Å (N–Tm, the film's atom first); contacts within 1.17 times their covalent radii and 0.7 Å of both atoms' shortest: N–Tm 4.7 per nm² at 2.27–2.34 Å, Mo–Au 18.7 per nm² at 2.73–3.02 Å, Mo–Tm 0.9 per nm² at 2.88 Å", "structure": {"cell_A": [[0.0, 8.597, 0.0], [-12.408, -4.298, 0.0], [0.0, 0.0, 38.4]], "symbols": "Tm Au Tm Au Tm Au Tm Au Tm Au Tm Au Tm Au Tm Au Tm Au Tm Au Tm Au Tm Au Tm Au Tm Au Tm Au Tm Au Tm Au Tm Au Tm Au Tm Au Tm Au Tm Au Tm Au Tm Au Tm Au Tm Au Tm Au Tm Au Tm Au Tm Au Mo N Mo Mo N Mo Mo N Mo Mo N Mo Mo N Mo Mo N Mo Mo N Mo Mo N Mo Mo N Mo Mo N Mo Mo N Mo Mo N Mo Mo N Mo Mo N Mo Mo N Mo Mo N Mo Mo N Mo Mo N Mo Mo N Mo Mo N Mo Mo N Mo Mo N Mo Mo N Mo Mo N Mo Mo N Mo Mo N Mo Mo N Mo Mo N Mo Mo N Mo Mo N Mo Mo N Mo Mo N Mo Mo N Mo Mo N Mo Mo N Mo Mo N Mo", "substrate_atoms": 60, "positions_from_the_learned_potential_A": [[-9.93, 0.0, 7.45], [-9.93, 2.87, 8.49], [-7.45, 1.43, 9.5], [-9.93, 0.0, 10.4], [-9.93, 2.87, 11.6], [-7.44, 1.43, 12.72], [-9.91, -0.06, 13.75], [-9.9, 3.18, 15.01], [-7.56, 1.38, 15.81], [-9.82, 0.16, 17.07], [-9.7, 3.03, 18.18], [-7.61, 0.92, 18.78], [-4.97, 0.0, 7.45], [-4.97, 2.87, 8.49], [-2.49, 1.43, 9.5], [-4.97, 0.0, 10.4], [-4.96, 2.87, 11.6], [-2.48, 1.43, 12.72], [-5.0, -0.01, 13.69], [-5.09, 2.89, 14.87], [-2.65, 1.38, 15.78], [-5.12, 0.13, 16.69], [-5.47, 2.97, 18.15], [-3.42, 0.94, 18.81], [-7.45, 4.3, 7.45], [-7.45, -1.43, 8.49], [-4.97, 5.73, 9.5], [-7.45, 4.3, 10.4], [-7.44, -1.43, 11.6], [-4.96, 5.73, 12.72], [-7.48, 4.33, 13.69], [-7.45, -1.53, 14.88], [-4.8, 5.78, 15.79], [-7.51, 4.45, 16.56], [-6.49, -1.88, 18.32], [-3.74, 5.19, 18.78], [-0.01, 0.0, 7.45], [-0.01, 2.87, 8.49], [-9.93, -2.86, 9.5], [-0.0, 0.0, 10.4], [-12.41, -1.43, 11.6], [-9.93, -2.87, 12.72], [-12.35, 4.32, 13.58], [-0.09, 2.79, 14.81], [-10.04, -2.59, 16.32], [-0.05, 0.06, 16.37], [-1.12, 2.9, 18.29], [-11.61, -3.44, 18.88], [-2.49, 4.3, 7.45], [-2.49, 7.17, 8.49], [-0.0, 5.73, 9.5], [-2.49, 4.3, 10.4], [-2.48, 7.16, 11.6], [0.0, 5.73, 12.72], [-2.47, 4.28, 13.57], [-2.3, 7.14, 14.75], [-12.18, 1.37, 15.82], [-2.38, 4.5, 16.38], [-1.75, 7.21, 18.2], [-11.87, 0.96, 18.83], [-1.46, 7.44, 30.64], [-11.81, 2.95, 30.95], [-3.52, 0.84, 30.62], [-1.47, 5.17, 28.87], [-1.47, 7.29, 28.63], [-3.53, 7.26, 28.76], [-11.8, 0.88, 26.88], [-1.47, 5.16, 26.72], [-1.45, 7.31, 26.55], [-11.8, 3.01, 24.93], [-11.8, 0.86, 24.77], [-1.45, 0.87, 24.63], [-1.46, 7.28, 22.65], [-11.8, 3.01, 22.85], [-3.52, 0.86, 22.63], [-1.49, 5.14, 20.79], [-1.5, 7.29, 20.56], [-3.62, -1.24, 20.79], [-1.46, 3.14, 30.64], [-11.81, -1.35, 30.95], [-3.52, 5.14, 30.62], [-1.47, 0.87, 28.87], [-1.47, 2.99, 28.63], [-3.53, 2.96, 28.76], [-11.8, -3.42, 26.88], [-1.47, 0.86, 26.72], [-1.45, 3.02, 26.55], [-11.8, -1.29, 24.94], [-11.8, -3.44, 24.76], [-1.45, 5.17, 24.63], [-1.46, 2.98, 22.67], [-11.81, -1.29, 22.86], [-3.54, 5.16, 22.64], [-1.43, 0.83, 20.81], [-1.43, 2.99, 20.6], [-3.51, 3.07, 20.81], [-5.6, -1.16, 30.64], [-3.53, 7.24, 30.95], [-7.66, 0.84, 30.62], [-5.6, 5.17, 28.87], [-5.6, -1.31, 28.63], [-7.67, -1.34, 28.76], [-3.53, 5.18, 26.88], [-5.6, 5.16, 26.72], [-5.59, -1.28, 26.55], [-3.52, 7.31, 24.93], [-3.53, 5.15, 24.78], [-5.59, 0.88, 24.63], [-5.6, -1.3, 22.66], [-3.53, 7.3, 22.84], [-7.67, 0.89, 22.65], [-5.56, 5.13, 20.86], [-5.67, -1.33, 20.56], [-7.73, -1.12, 20.86], [-5.6, 3.14, 30.64], [-3.53, 2.95, 30.95], [-7.66, 5.14, 30.62], [-5.6, 0.87, 28.87], [-5.6, 2.99, 28.63], [-7.67, 2.96, 28.76], [-3.53, 0.88, 26.88], [-5.6, 0.86, 26.72], [-5.59, 3.02, 26.55], [-3.52, 3.01, 24.93], [-3.53, 0.86, 24.77], [-5.6, 5.17, 24.63], [-5.59, 2.94, 22.65], [-3.53, 3.0, 22.85], [-7.68, 5.17, 22.61], [-5.58, 0.82, 20.75], [-5.59, 3.0, 20.54], [-7.65, 3.01, 20.81], [-9.74, -1.16, 30.64], [-7.67, -1.35, 30.95], [-11.79, 0.84, 30.62], [-9.74, 5.17, 28.87], [-9.74, -1.31, 28.63], [-11.81, -1.34, 28.76], [-7.67, 5.18, 26.88], [-9.74, 5.16, 26.72], [-9.72, -1.28, 26.55], [-7.66, -1.29, 24.95], [-7.66, 5.16, 24.77], [-9.73, 0.88, 24.63], [-9.74, -1.29, 22.72], [-7.66, -1.3, 22.9], [-11.8, 0.87, 22.63], [-9.68, 5.18, 20.81], [-9.72, -1.32, 20.57], [-11.73, -1.23, 20.82], [-9.74, 3.14, 30.64], [-7.67, 2.95, 30.95], [-11.79, -3.46, 30.62], [-9.74, 0.87, 28.87], [-9.74, 2.99, 28.63], [-11.81, 2.96, 28.76], [-7.67, 0.88, 26.88], [-9.74, 0.86, 26.72], [-9.72, 3.02, 26.55], [-7.66, 3.02, 24.93], [-7.66, 0.86, 24.78], [-9.73, 5.17, 24.64], [-9.74, 2.97, 22.63], [-7.67, 3.01, 22.86], [-11.75, -3.43, 22.62], [-9.72, 0.82, 20.73], [-9.73, 3.01, 20.54], [-11.82, 3.07, 20.8]], "relaxed_positions_A": [[-9.93, 0.0, 7.45], [-9.93, 2.87, 8.49], [-7.45, 1.43, 9.5], [-9.93, 0.0, 10.4], [-9.93, 2.87, 11.6], [-7.44, 1.43, 12.72], [-9.87, -0.07, 13.63], [-9.92, 3.27, 14.8], [-7.54, 1.52, 15.61], [-9.78, 0.18, 16.65], [-9.79, 2.98, 17.9], [-7.64, 0.9, 18.5], [-4.97, 0.0, 7.45], [-4.97, 2.87, 8.49], [-2.49, 1.43, 9.5], [-4.97, 0.0, 10.4], [-4.96, 2.87, 11.6], [-2.48, 1.43, 12.72], [-5.02, -0.02, 13.57], [-5.04, 2.9, 14.62], [-2.66, 1.37, 15.62], [-5.19, 0.15, 16.44], [-5.46, 2.94, 17.9], [-3.43, 0.9, 18.51], [-7.45, 4.3, 7.45], [-7.45, -1.43, 8.49], [-4.97, 5.73, 9.5], [-7.45, 4.3, 10.4], [-7.44, -1.43, 11.6], [-4.96, 5.73, 12.72], [-7.48, 4.45, 13.65], [-7.46, -1.47, 15.13], [-4.78, 5.76, 15.62], [-7.55, 4.46, 16.47], [-6.4, -1.85, 18.1], [-3.73, 5.17, 18.49], [-0.01, 0.0, 7.45], [-0.01, 2.87, 8.49], [-9.93, -2.86, 9.5], [-0.0, 0.0, 10.4], [-12.41, -1.43, 11.6], [-9.93, -2.87, 12.72], [-12.38, 4.31, 13.43], [-0.11, 2.79, 14.6], [-10.12, -2.6, 16.14], [-0.1, 0.01, 16.15], [-1.26, 2.9, 18.12], [-11.68, -3.43, 18.61], [-2.49, 4.3, 7.45], [-2.49, 7.17, 8.49], [-0.0, 5.73, 9.5], [-2.49, 4.3, 10.4], [-2.48, 7.16, 11.6], [0.0, 5.73, 12.72], [-2.47, 4.27, 13.44], [-2.31, 7.13, 14.59], [-12.17, 1.38, 15.61], [-2.3, 4.52, 16.17], [-1.69, 7.19, 18.0], [-11.87, 0.9, 18.52], [-1.48, 7.39, 30.34], [-11.82, 2.9, 30.65], [-3.54, 0.79, 30.32], [-1.48, 5.12, 28.57], [-1.48, 7.24, 28.33], [-3.55, 7.21, 28.46], [-11.82, 0.83, 26.58], [-1.49, 5.11, 26.42], [-1.47, 7.26, 26.25], [-11.82, 2.97, 24.59], [-11.81, 0.81, 24.47], [-1.47, 0.8, 24.31], [-1.48, 7.18, 22.4], [-11.81, 2.97, 22.51], [-3.54, 0.85, 22.35], [-1.48, 5.09, 20.5], [-1.52, 7.24, 20.31], [-3.62, -1.22, 20.47], [-1.48, 3.09, 30.34], [-11.82, -1.4, 30.65], [-3.54, 5.09, 30.32], [-1.48, 0.82, 28.57], [-1.48, 2.94, 28.33], [-3.55, 2.91, 28.46], [-11.82, -3.47, 26.58], [-1.49, 0.81, 26.42], [-1.47, 2.96, 26.25], [-11.82, -1.33, 24.6], [-11.81, -3.49, 24.47], [-1.47, 5.1, 24.32], [-1.47, 2.91, 22.45], [-11.82, -1.33, 22.53], [-3.57, 5.15, 22.35], [-1.48, 0.79, 20.53], [-1.45, 2.95, 20.38], [-3.55, 3.06, 20.49], [-5.62, -1.21, 30.34], [-3.55, 7.19, 30.65], [-7.67, 0.79, 30.32], [-5.62, 5.12, 28.57], [-5.62, -1.36, 28.33], [-7.69, -1.39, 28.46], [-3.55, 5.13, 26.58], [-5.62, 5.11, 26.42], [-5.6, -1.33, 26.25], [-3.53, 7.27, 24.59], [-3.55, 5.1, 24.49], [-5.62, 0.81, 24.31], [-5.61, -1.37, 22.4], [-3.54, 7.24, 22.51], [-7.69, 0.88, 22.33], [-5.57, 5.1, 20.57], [-5.69, -1.38, 20.28], [-7.76, -1.12, 20.53], [-5.62, 3.09, 30.34], [-3.55, 2.9, 30.65], [-7.67, 5.09, 30.32], [-5.62, 0.82, 28.57], [-5.62, 2.94, 28.33], [-7.69, 2.91, 28.46], [-3.55, 0.83, 26.58], [-5.62, 0.81, 26.42], [-5.6, 2.96, 26.25], [-3.54, 2.97, 24.6], [-3.55, 0.8, 24.48], [-5.61, 5.1, 24.31], [-5.6, 2.85, 22.35], [-3.55, 2.94, 22.53], [-7.69, 5.16, 22.33], [-5.6, 0.77, 20.45], [-5.62, 2.96, 20.23], [-7.67, 3.1, 20.44], [-9.75, -1.21, 30.34], [-7.69, -1.4, 30.65], [-11.81, 0.79, 30.32], [-9.75, 5.12, 28.57], [-9.76, -1.36, 28.33], [-11.82, -1.39, 28.46], [-7.68, 5.13, 26.58], [-9.76, 5.11, 26.42], [-9.74, -1.33, 26.25], [-7.67, -1.33, 24.62], [-7.68, 5.1, 24.48], [-9.74, 0.82, 24.31], [-9.75, -1.39, 22.42], [-7.68, -1.35, 22.57], [-11.81, 0.86, 22.33], [-9.7, 5.14, 20.49], [-9.73, -1.34, 20.28], [-11.73, -1.23, 20.49], [-9.75, 3.09, 30.34], [-7.69, 2.9, 30.65], [-11.81, -3.51, 30.32], [-9.75, 0.82, 28.57], [-9.76, 2.94, 28.33], [-11.82, 2.91, 28.46], [-7.68, 0.83, 26.58], [-9.76, 0.81, 26.42], [-9.74, 2.96, 26.25], [-7.68, 2.98, 24.57], [-7.68, 0.81, 24.47], [-9.75, 5.1, 24.32], [-9.75, 2.89, 22.33], [-7.68, 2.96, 22.47], [-11.77, -3.45, 22.32], [-9.75, 0.8, 20.43], [-9.74, 2.98, 20.22], [-11.83, 3.05, 20.47]], "largest_force_eV_per_A": 0.064}, "notes_on_the_results": {"warnings": ["The joined cell has rearranged, moving an atom of Au in TmAu by 1.9 Å, and another search could end elsewhere."]}, "run_times": ["structure search with the learned potential PET-MAD and D3 (168 atoms): 242 s on 16 vCPUs (AMD EPYC).", "r²SCAN+rVV10 relaxation of a slab in our DFT code, 5 runs (60 to 168 atoms): 171 to 2,002 s each on 16 vCPUs (Intel Xeon).", "r²SCAN+rVV10 single point of a slab in our DFT code, 2 runs (168 atoms): 355 to 578 s each on 60 vCPUs (Intel Xeon).", "r²SCAN+rVV10 single point of a slab in our DFT code, 3 runs (60 to 108 atoms): 139 to 201 s each on 16 vCPUs (Intel Xeon)."]}